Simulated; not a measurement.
{"conductor": "TiSi2 (C54)", "space_group": "Fddd", "boundary": "(011) twin boundary", "disorientation_deg": 88, "guest": "S in place of Ti", "series": ["The resistance that guests add to the (011) twin boundary of TiSi2 (C54)", "The resistance that S adds to conductors' grain boundaries"], "method": "Landauer transmission at zero bias between two semi-infinite perfect crystals, from plane-wave PAW DFT in our DFT code, in r²SCAN, PBEsol and LAK (the meta-GGA of Lebeda, Aschebrock and Kümmel), all on one structure. The junction's potential comes from a slab of 98 atoms, with about 15 Å or more of each crystal, k-points that span 38 Å or more, a Gaussian smearing of 0.1 eV and no search for lower electronic states. Each crystal's potential comes from a bulk run of its own. The plane waves fade out smoothly around 360 eV in r²SCAN, 330 eV in PBEsol and 570 eV in LAK. The conductance per area, G, is averaged over the electrons' energies at 300 K, with the atoms at rest, and is summed over 1,300 inequivalent k-points in r²SCAN, which the program refined. With G₁ and G₂ the perfect crystals' ballistic conductances, the specific resistance is 1/G − (1/G₁ + 1/G₂)/2, a formula that takes the arriving electrons' directions to be randomised. 1 fΩ m² is 10⁻¹⁵ Ω m². Those sizes and methods are of the cell with 3.53 guests per nm². The clean boundary has the same cutoffs, in its own repeat.", "structure_found_by": "The clean boundary is flat, ordered and at 0 K. 1,394 trials on interatomic potentials, ranked by the learned potential PET-MAD, proposed its forms, at the crystal's own composition. r²SCAN relaxed the best in a periodic bicrystal, whose boundaries are about 12 Å apart, and this is the lowest that ended soundly, or the simplest that ties with it. It was then set between two perfect crystals at r²SCAN's lattice, which were held at the offset of that bicrystal's grains, and r²SCAN relaxed the 19 Å between them again, in a slab with about 7 Å or more of each. At 0.88 guests per nm², a learned potential proposed the guest's sites, r²SCAN relaxed 2 of them, and the lowest sound one was taken. Each denser cell starts from that site in a smaller repeat, with no new search, so it needn't be the lowest form at its coverage, and whether it would form wasn't calculated. Every cell was relaxed as a bicrystal with guests at one of its two boundaries, whose grains could part and slide, and then between perfect crystals as the clean one was. The guests are an ordered array, and not a random one. The dilute guest had no moment over 0.1 μB, so no cell has spin.", "tests": "On 15 ordered grain boundaries in 11 conductors, 25 Å of each crystal in the slab changed the resistance by at most 0.5%. Relaxing a region about 10 Å thicker around each of those boundaries changed its resistance by at most 2%. As a second code, SIESTA with TBtrans repeated 200 of our smaller ordered boundaries in PBEsol, on the same structures and by the same formula. Of those, 95 had a guest, and 183 were drawn at random. It gave no result on 2 more. Our DFT code's whole resistance differed from SIESTA's by a median 1.3%, and by at most 20%. In seven null tests, in which the guest was the host's own atom in a shaken supercell, the resistance came within 1.5% of the clean boundary's, and our margin for a real change is twice that. Without the refined run, what the guests add in the main method moved by a median 0.2% of the clean boundary's resistance, and by at most 3%, in 51 cells of 19 cases. A null test at copper's coherent twin was then 3.6% off, so without that run the margin is 7% at a boundary that reflects under a tenth.", "lab_check": "We found no usable measurement of what a known amount of an impurity adds to a boundary's resistance. On elemental metals' clean boundaries this method missed its lab check, as in earlier studies, since real polycrystals resisted up to several times as much.", "the_dilute_site": {"about": "In r²SCAN, PBEsol and RPBE, on r²SCAN's structures, scaled to each method's lattice, at a fixed length and at 0 K. A negative energy favours the boundary over the guest's lowest such site in the bulk. In 20 tests, twice the area moved such an energy by about 0.04 eV on average (3 to 6% of the mean size), and by 0.2 eV at most. The lab check above isn't of these energies.", "sort": "in place of Ti", "distance_from_the_boundary's_plane_A": 0.57}, "by_coverage": [{"guests_per_nm2": 0.88, "guests'_spacing_along_their_rows_and_between_those_A": [11.2, 10.1], "doubts": ["Some of these results are doubtful; see the notes after them."], "results": {"r²SCAN": {"specific_resistance_fOhm_m2": 1.16, "conductance_per_fOhm_m2": 0.3585, "perfect_crystal's_ballistic_conductance_per_fOhm_m2": 0.612, "percent_of_channels_reflected": 41.5, "program's_estimate_of_the_k_sum's_error_in_the_conductance_percent": 0.8}, "PBEsol": {"specific_resistance_fOhm_m2": 1.12, "conductance_per_fOhm_m2": 0.3633, "perfect_crystal's_ballistic_conductance_per_fOhm_m2": 0.612, "percent_of_channels_reflected": 40.6, "program's_estimate_of_the_k_sum's_error_in_the_conductance_percent": 0.8}, "LAK": {"specific_resistance_fOhm_m2": 1.14, "conductance_per_fOhm_m2": 0.3611, "perfect_crystal's_ballistic_conductance_per_fOhm_m2": 0.616, "percent_of_channels_reflected": 41.3, "program's_estimate_of_the_k_sum's_error_in_the_conductance_percent": 0.8}}, "clean_boundary's_specific_resistance_fOhm_m2": {"r²SCAN": 0.827, "PBEsol": 0.783, "LAK": 0.814}, "added_resistance_fOhm_m2": {"r²SCAN": 0.329, "PBEsol": 0.335, "LAK": 0.331}, "added_as_percent_of_the_clean": {"r²SCAN": 40, "PBEsol": 43, "LAK": 41}, "agreement": "All 3 methods with a value have it raise the resistance, by 40% to 43%.", "in_r²SCAN": {"guest's_neighbours_within_1.25_times_its_shortest_bonds_A": {"Si": [2.26, 2.37, 2.81, 2.85], "Ti": [2.67, 2.69]}, "widening_over_the_clean_boundary_A": 0.04, "grains'_slide_from_the_start_A": 0.01, "largest_change_in_a_distance_under_3.5_A_from_the_start_A": 0.01, "guest's_Bader_charge_e": -1.17}, "notes_on_the_results": {"doubts": ["In r²SCAN and PBEsol and LAK this cell or the clean one lacks the second, refined self-consistent run, so their difference is less sure."]}}, {"guests_per_nm2": 3.53, "guests'_spacing_along_their_rows_and_between_those_A": [4.8, 5.9], "doubts": ["Some of these results are doubtful; see the notes after them."], "results": {"r²SCAN": {"specific_resistance_fOhm_m2": 1.98, "conductance_per_fOhm_m2": 0.2767, "perfect_crystal's_ballistic_conductance_per_fOhm_m2": 0.611, "percent_of_channels_reflected": 54.7, "program's_estimate_of_the_k_sum's_error_in_the_conductance_percent": 0.7}, "PBEsol": {"specific_resistance_fOhm_m2": 1.92, "conductance_per_fOhm_m2": 0.2811, "perfect_crystal's_ballistic_conductance_per_fOhm_m2": 0.611, "percent_of_channels_reflected": 54.0, "program's_estimate_of_the_k_sum's_error_in_the_conductance_percent": 0.7}, "LAK": {"specific_resistance_fOhm_m2": 2.01, "conductance_per_fOhm_m2": 0.2753, "perfect_crystal's_ballistic_conductance_per_fOhm_m2": 0.615, "percent_of_channels_reflected": 55.3, "program's_estimate_of_the_k_sum's_error_in_the_conductance_percent": 0.7}}, "clean_boundary's_specific_resistance_fOhm_m2": {"r²SCAN": 0.827, "PBEsol": 0.783, "LAK": 0.814}, "added_resistance_fOhm_m2": {"r²SCAN": 1.15, "PBEsol": 1.14, "LAK": 1.19}, "added_as_percent_of_the_clean": {"r²SCAN": 139, "PBEsol": 145, "LAK": 147}, "agreement": "All 3 methods with a value have it raise the resistance, by 139% to 147%.", "in_r²SCAN": {"guest's_neighbours_within_1.25_times_its_shortest_bonds_A": {"Si": [2.25, 2.28, 2.72, 2.75], "Ti": [2.59, 2.77]}, "widening_over_the_clean_boundary_A": 0.13, "grains'_slide_from_the_start_A": 0.12, "largest_change_in_a_distance_under_3.5_A_from_the_start_A": 0.24, "guest's_Bader_charge_e": -1.27}, "notes_on_the_results": {"doubts": ["In r²SCAN and PBEsol and LAK this cell or the clean one lacks the second, refined self-consistent run, so their difference is less sure."]}}], "the_boundary": {"about": "In r²SCAN, for the clean boundary in the periodic bicrystal. A bond joins unlike atoms within 3.47 Å. An atom is disturbed if its neighbours lie, as a root mean square, over a tenth of the shortest bond from their places in either grain.", "lattice_constants_A": [4.779, 8.228, 8.521], "energy_J_m2": 0.273, "excess_volume_A3_per_A2": 0.12, "repeat's_area_A2": 28.3, "the_boundary's_plane_is": "a mirror", "disturbed_atoms_per_nm2": 35.3, "net_bonds_missing_per_nm2": 0.0, "shortest_distances_A": {"bicrystal": {"Si–Si": 2.31, "Si–Ti": 2.48, "Ti–Ti": 3.18}, "bulk": {"Si–Si": 2.52, "Si–Ti": 2.55, "Ti–Ti": 3.19}}}, "structure_at_3.53_guests_per_nm2": {"guest's_place_among_the_atoms_between_counted_from_0": 19, "repeat_in_the_plane_A": [[4.7789, 0.0, 0.0], [0.0, 5.9227, 0.0]], "lower_crystal": {"fills_the_heights_below_A": 2.536, "vectors_A": [[-4.7789, 0.0, 0.0], [0.0, -5.9227, 0.0], [2.3894, 2.8576, 2.9596]], "atoms_A": [["Ti", 4.187, 1.488, 5.976], ["Ti", 2.992, 1.591, 3.017], ["Si", 1.797, 0.766, -0.905], ["Si", 1.797, 2.624, 1.019], ["Si", 2.992, -0.337, 1.019], ["Si", 2.992, 3.52, 5.014]]}, "atoms_between_A": [["Ti", 1.796, 4.551, 3.019], ["Ti", 2.994, 1.589, 3.016], ["Si", 4.189, 5.479, 3.977], ["Si", 0.6, 2.515, 3.977], ["Si", 2.999, 3.515, 5.013], ["Si", 1.798, 0.554, 5.013], ["Ti", 0.61, 4.443, 5.97], ["Ti", 4.187, 1.484, 5.984], ["Si", 2.998, 5.358, 6.92], ["Si", 1.798, 2.418, 6.936], ["Si", 0.62, 0.459, 7.979], ["Si", 4.22, 3.424, 7.991], ["Ti", 2.985, 1.386, 8.9], ["Ti", 1.812, 4.322, 8.936], ["Si", 4.185, 5.216, 9.836], ["Si", 0.532, 2.34, 10.035], ["Si", 1.639, 0.291, 10.708], ["Si", 3.076, 3.207, 10.855], ["Ti", 0.607, 4.241, 12.03], ["S", 4.029, 0.457, 12.57], ["Si", 1.887, 0.148, 13.171], ["Si", 3.087, 3.243, 13.183], ["Si", 0.724, 2.342, 13.925], ["Si", 4.29, 5.002, 14.368], ["Ti", 3.115, 1.322, 15.033], ["Ti", 1.899, 4.334, 15.124], ["Si", 0.725, 0.489, 16.044], ["Si", 4.324, 3.295, 16.123], ["Si", 1.936, 2.385, 17.092], ["Si", 3.128, 5.345, 17.111], ["Ti", 0.732, 4.432, 18.051], ["Ti", 4.314, 1.464, 18.061], ["Si", 3.12, 3.499, 19.025], ["Si", 1.92, 0.543, 19.018], ["Si", 4.318, 5.46, 20.053], ["Si", 0.73, 2.506, 20.053], ["Ti", 3.122, 1.572, 21.013], ["Ti", 1.925, 4.537, 21.014]], "upper_crystal": {"fills_the_heights_above_A": 21.496, "vectors_A": [[4.7789, 0.0, 0.0], [0.0, 5.9227, 0.0], [-2.3894, -2.8576, 2.9596]], "atoms_A": [["Ti", 3.12, 1.574, 21.015], ["Ti", 4.315, 1.47, 18.055], ["Si", 5.509, 2.295, 14.134], ["Si", 5.509, 0.438, 16.057], ["Si", 4.315, 3.399, 16.057], ["Si", 4.315, -0.459, 20.053]]}}, "run_times": ["r²SCAN relaxation between two leads, in our DFT code (66 atoms): 9 s on one H200.", "r²SCAN relaxation of a bicrystal and its third vector, in our DFT code (192 atoms): 124 s on 32 vCPUs (AMD EPYC).", "r²SCAN relaxation of a bicrystal and its third vector, in our DFT code (192 atoms): 12 s on one H200.", "r²SCAN relaxation between two leads, in our DFT code, 2 runs (66 to 264 atoms): 119 to 291 s each on 32 vCPUs (AMD EPYC, Intel Xeon).", "r²SCAN transmission in our DFT code (392 atoms): 486 s on one H100.", "PBEsol transmission in our DFT code (392 atoms): 471 s on one H100.", "LAK transmission in our DFT code (392 atoms): 756 s on one H100.", "r²SCAN transmission in our DFT code, 2 runs (98 atoms): 635 to 1,299 s each on 32 vCPUs (AMD EPYC, Intel Xeon).", "PBEsol transmission in our DFT code, 2 runs (98 atoms): 476 to 619 s each on 32 vCPUs (AMD EPYC, Intel Xeon).", "LAK transmission in our DFT code, 2 runs (98 atoms): 1,507 to 1,517 s each on 32 vCPUs (Intel Xeon).", "r²SCAN relaxation of a bicrystal and its third vector, in our DFT code, 2 runs (48 atoms): 20 to 41 s each on 16 vCPUs (AMD EPYC)."]}